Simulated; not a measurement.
{"series": "Short-range repulsion between Ti and another atom", "what_changes": "the other atom's element", "about": "These values are gathered from the members' own records, and the series may have further members that aren't given here. A pair of members is compared in the methods that have both. The methods disagree on it if two put it in opposite orders, each by more than any stated margin, and it's otherwise too close to tell if one is within that margin. Signs are counted likewise. A percentage is null where the mean size is within the margin. Agreement between methods doesn't show that they're right.", "quantities": [{"quantity": "the closest approach at 10 eV, in Å", "methods_and_checks": [{"for": ["H", "He", "Li", "Be", "B", "C", "N", "O", "F", "Ne", "Na", "Mg", "Al", "Si", "P", "S", "Cl", "Ar", "K", "Ca", "Sc", "Ti", "V", "Cr", "Mn", "Fe", "Co", "Ni", "Cu", "Zn", "Ga", "Ge", "As", "Se", "Br", "Kr", "Rb", "Sr", "Y", "Zr", "Nb", "Mo", "Ru", "Rh", "Pd", "Ag", "Cd", "In", "Sn", "Sb", "Te", "I", "Xe", "Cs", "Ba", "La", "Lu", "Hf", "Ta", "W", "Re", "Os", "Ir", "Pt", "Au", "Hg", "Tl", "Pb", "Bi"], "about": "All-electron calculations in PySCF, spin-unrestricted, with scalar relativity (spin-free X2C), Gaussian nuclei, density fitting and no spin–orbit coupling. The basis is Dyall's uncontracted all-electron triple-zeta one, to which we added even-tempered diffuse functions, and d and f functions in its gaps. It has no counterpoise correction. Of the functionals, r²SCAN is the main one, and only ωB97M-V has a term for dispersion. At each distance r²SCAN searched the spins and the numbers of filled σ, π, δ and φ orbitals, in the like double-zeta basis, with real orbitals and the symmetry C2v. It moved one electron at a time, tried the neighbouring distances' configurations and orbitals, and tried opposite spins on the two atoms. The other methods ranked up to twelve of its configurations within 2 eV of its lowest, in that basis. Its own lowest few and each of theirs were then run in the triple-zeta basis, where each method gives its lowest. They all start from r²SCAN's orbitals, so they can miss a state that it puts higher or lacks, as where Hartree–Fock would part the two spins further, or slide into another of the same symmetry. No solution's stability was tested, so one may be a saddle point, and too high. For each free atom, up to eight within 2 eV were run in every method. A d-block atom was also run from every high-spin filling of its s and d orbitals, and of their hybrids. Under about 100 eV, Hartree–Fock then made a like search of its own for the pair, and gives the lower of its two results. MP2 and CCSD(T) weren't run on that search's states. The turning point of a head-on collision with that energy in the centre-of-mass frame, by interpolating each method's energies. MP2 and CCSD(T) freeze the inner shells of heavy pairs. Hartree–Fock has no correlation, so it's also tallied apart. Pairs of noble gases missed our check against 26 curves of 14 pairs, which were fitted to the scattering of fast beams between 1954 and 1974, and mostly come from one review (Leonas, Sov. Phys. Usp. 15, 266 (1973)). At the middles of those curves, from 0.4 to 78 eV, r²SCAN's closest approach is off by a mean 5.4% (the mark was 5%, the signed mean is +3.7% and the worst 13%), CCSD(T)'s by 5.4% and the ZBL formula's by 9.7%. In its changes between pairs, of a mean 0.61 Å, r²SCAN is off by 21% (the mark was a third), with the right sign in 219 of the 222 over 0.1 Å. Other pairs are unchecked."}, {"for": ["Tc"], "about": "All-electron calculations in PySCF, spin-unrestricted, with scalar relativity (spin-free X2C), Gaussian nuclei, density fitting and no spin–orbit coupling. The basis is Dyall's uncontracted all-electron triple-zeta one, to which we added even-tempered diffuse functions, and d and f functions in its gaps. It has no counterpoise correction. Of the functionals, r²SCAN is the main one, and only ωB97M-V has a term for dispersion. At each distance r²SCAN searched the spins and the numbers of filled σ, π, δ and φ orbitals, in the like double-zeta basis, with real orbitals and the symmetry C2v. It moved one electron at a time, tried the neighbouring distances' configurations and orbitals, and tried opposite spins on the two atoms. The other methods ranked up to twelve of its configurations within 2 eV of its lowest, in that basis. Its own lowest few and each of theirs were then run in the triple-zeta basis, where each method gives its lowest. They all start from r²SCAN's orbitals, so they can miss a state that it puts higher or lacks, as where Hartree–Fock would part the two spins further, or slide into another of the same symmetry. No solution's stability was tested, so one may be a saddle point, and too high. For each free atom, up to eight within 2 eV were run in every method. A d-block atom was also run from every high-spin filling of its s and d orbitals, and of their hybrids. Under about 100 eV, Hartree–Fock then made a like search of its own for the pair, and gives the lower of its two results. MP2 and CCSD(T) weren't run on that search's states. Since r²SCAN doesn't keep Tc's d⁵s², every method, with MP2 and CCSD(T), was also run under about 15 eV from the free atoms' Hartree–Fock orbitals, with Tc in that state and any spins opposed, and gives its lowest result. The turning point of a head-on collision with that energy in the centre-of-mass frame, by interpolating each method's energies. MP2 and CCSD(T) freeze the inner shells of heavy pairs. Hartree–Fock has no correlation, so it's also tallied apart. Pairs of noble gases missed our check against 26 curves of 14 pairs, which were fitted to the scattering of fast beams between 1954 and 1974, and mostly come from one review (Leonas, Sov. Phys. Usp. 15, 266 (1973)). At the middles of those curves, from 0.4 to 78 eV, r²SCAN's closest approach is off by a mean 5.4% (the mark was 5%, the signed mean is +3.7% and the worst 13%), CCSD(T)'s by 5.4% and the ZBL formula's by 9.7%. In its changes between pairs, of a mean 0.61 Å, r²SCAN is off by 21% (the mark was a third), with the right sign in 219 of the 222 over 0.1 Å. Other pairs are unchecked."}], "members": [{"member": "H", "r²SCAN": 0.871, "LDA": 0.849, "PBE0": 0.864, "ωB97M-V": 0.863, "Hartree–Fock": 0.907, "MP2": 0.866, "CCSD(T)": 0.866}, {"member": "He", "r²SCAN": 1.077, "LDA": 1.046, "PBE0": 1.07, "ωB97M-V": 1.076, "Hartree–Fock": 1.111, "MP2": 1.079, "CCSD(T)": 1.081}, {"member": "Li", "r²SCAN": 1.149, "LDA": 1.111, "PBE0": 1.147, "ωB97M-V": 1.147, "Hartree–Fock": 1.204, "MP2": 1.158, "CCSD(T)": 1.154}, {"member": "Be", "r²SCAN": 1.15, "LDA": 1.103, "PBE0": 1.146, "ωB97M-V": 1.151, "Hartree–Fock": 1.256, "MP2": 1.148, "CCSD(T)": 1.164}, {"member": "B", "r²SCAN": 1.103, "LDA": 1.069, "PBE0": 1.102, "ωB97M-V": 1.106, "Hartree–Fock": 1.188, "MP2": 1.102, "CCSD(T)": 1.119}, {"member": "C", "r²SCAN": 1.065, "LDA": 1.034, "PBE0": 1.061, "ωB97M-V": 1.062, "Hartree–Fock": 1.131, "MP2": 1.058, "CCSD(T)": 1.072}, {"member": "N", "r²SCAN": 1.057, "LDA": 1.029, "PBE0": 1.051, "ωB97M-V": 1.055, "Hartree–Fock": 1.114, "MP2": 1.052, "CCSD(T)": 1.062}, {"member": "O", "r²SCAN": 1.068, "LDA": 1.043, "PBE0": 1.067, "ωB97M-V": 1.072, "Hartree–Fock": 1.119, "MP2": 1.068, "CCSD(T)": 1.078}, {"member": "F", "r²SCAN": 1.151, "LDA": 1.123, "PBE0": 1.148, "ωB97M-V": 1.152, "Hartree–Fock": 1.194, "MP2": 1.148, "CCSD(T)": 1.154}, {"member": "Ne", "r²SCAN": 1.361, "LDA": 1.324, "PBE0": 1.355, "ωB97M-V": 1.36, "Hartree–Fock": 1.392, "MP2": 1.364, "CCSD(T)": 1.364}, {"member": "Na", "r²SCAN": 1.43, "LDA": 1.401, "PBE0": 1.431, "ωB97M-V": 1.438, "Hartree–Fock": 1.484, "MP2": 1.445, "CCSD(T)": 1.443}, {"member": "Mg", "r²SCAN": 1.499, "LDA": 1.465, "PBE0": 1.506, "ωB97M-V": 1.52, "Hartree–Fock": 1.56, "MP2": 1.506, "CCSD(T)": 1.517}, {"member": "Al", "r²SCAN": 1.455, "LDA": 1.414, "PBE0": 1.457, "ωB97M-V": 1.461, "Hartree–Fock": 1.547, "MP2": 1.451, "CCSD(T)": 1.465}, {"member": "Si", "r²SCAN": 1.41, "LDA": 1.375, "PBE0": 1.413, "ωB97M-V": 1.419, "Hartree–Fock": 1.503, "MP2": 1.42, "CCSD(T)": 1.424}, {"member": "P", "r²SCAN": 1.401, "LDA": 1.367, "PBE0": 1.404, "ωB97M-V": 1.409, "Hartree–Fock": 1.498, "MP2": 1.409, "CCSD(T)": 1.417}, {"member": "S", "r²SCAN": 1.39, "LDA": 1.354, "PBE0": 1.388, "ωB97M-V": 1.391, "Hartree–Fock": 1.47, "MP2": 1.38, "CCSD(T)": 1.392}, {"member": "Cl", "r²SCAN": 1.423, "LDA": 1.388, "PBE0": 1.422, "ωB97M-V": 1.428, "Hartree–Fock": 1.494, "MP2": 1.419, "CCSD(T)": 1.43}, {"member": "Ar", "r²SCAN": 1.573, "LDA": 1.527, "PBE0": 1.571, "ωB97M-V": 1.582, "Hartree–Fock": 1.65, "MP2": 1.581, "CCSD(T)": 1.587}, {"member": "K", "r²SCAN": 1.554, "LDA": 1.508, "PBE0": 1.557, "ωB97M-V": 1.572, "Hartree–Fock": 1.669, "MP2": 1.573, "CCSD(T)": 1.585}, {"member": "Ca", "r²SCAN": 1.493, "LDA": 1.448, "PBE0": 1.505, "ωB97M-V": 1.529, "Hartree–Fock": 1.643, "MP2": 1.52, "CCSD(T)": 1.547}, {"member": "Sc", "r²SCAN": 1.398, "LDA": 1.35, "PBE0": 1.402, "ωB97M-V": 1.417, "Hartree–Fock": 1.562, "MP2": 1.383, "CCSD(T)": 1.425}, {"member": "Ti", "r²SCAN": 1.329, "LDA": 1.281, "PBE0": 1.333, "ωB97M-V": 1.347, "Hartree–Fock": 1.519, "MP2": 1.296, "CCSD(T)": 1.349}, {"member": "V", "r²SCAN": 1.289, "LDA": 1.243, "PBE0": 1.295, "ωB97M-V": 1.303, "Hartree–Fock": 1.489, "MP2": 1.244, "CCSD(T)": 1.303}, {"member": "Cr", "r²SCAN": 1.272, "LDA": 1.221, "PBE0": 1.281, "ωB97M-V": 1.288, "Hartree–Fock": 1.493, "MP2": 1.196, "CCSD(T)": 1.276}, {"member": "Mn", "r²SCAN": 1.238, "LDA": 1.193, "PBE0": 1.253, "ωB97M-V": 1.266, "Hartree–Fock": 1.527, "MP2": 1.172, "CCSD(T)": 1.258}, {"member": "Fe", "r²SCAN": 1.215, "LDA": 1.175, "PBE0": 1.228, "ωB97M-V": 1.239, "Hartree–Fock": 1.479, "MP2": 1.153, "CCSD(T)": 1.228}, {"member": "Co", "r²SCAN": 1.244, "LDA": 1.205, "PBE0": 1.26, "ωB97M-V": 1.271, "Hartree–Fock": 1.514, "MP2": 1.192, "CCSD(T)": 1.262}, {"member": "Ni", "r²SCAN": 1.295, "LDA": 1.26, "PBE0": 1.308, "ωB97M-V": 1.319, "Hartree–Fock": 1.52, "MP2": 1.257, "CCSD(T)": 1.307}, {"member": "Cu", "r²SCAN": 1.391, "LDA": 1.362, "PBE0": 1.41, "ωB97M-V": 1.419, "Hartree–Fock": 1.515, "MP2": 1.404, "CCSD(T)": 1.419}, {"member": "Zn", "r²SCAN": 1.518, "LDA": 1.488, "PBE0": 1.534, "ωB97M-V": 1.551, "Hartree–Fock": 1.612, "MP2": 1.542, "CCSD(T)": 1.556}, {"member": "Ga", "r²SCAN": 1.521, "LDA": 1.48, "PBE0": 1.53, "ωB97M-V": 1.537, "Hartree–Fock": 1.608, "MP2": 1.515, "CCSD(T)": 1.535}, {"member": "Ge", "r²SCAN": 1.501, "LDA": 1.464, "PBE0": 1.507, "ωB97M-V": 1.517, "Hartree–Fock": 1.6, "MP2": 1.513, "CCSD(T)": 1.517}, {"member": "As", "r²SCAN": 1.504, "LDA": 1.471, "PBE0": 1.51, "ωB97M-V": 1.521, "Hartree–Fock": 1.603, "MP2": 1.513, "CCSD(T)": 1.523}, {"member": "Se", "r²SCAN": 1.5, "LDA": 1.467, "PBE0": 1.504, "ωB97M-V": 1.51, "Hartree–Fock": 1.583, "MP2": 1.496, "CCSD(T)": 1.508}, {"member": "Br", "r²SCAN": 1.539, "LDA": 1.504, "PBE0": 1.539, "ωB97M-V": 1.546, "Hartree–Fock": 1.611, "MP2": 1.536, "CCSD(T)": 1.547}, {"member": "Kr", "r²SCAN": 1.681, "LDA": 1.634, "PBE0": 1.678, "ωB97M-V": 1.688, "Hartree–Fock": 1.759, "MP2": 1.687, "CCSD(T)": 1.694}, {"member": "Rb", "r²SCAN": 1.664, "LDA": 1.62, "PBE0": 1.665, "ωB97M-V": 1.679, "Hartree–Fock": 1.774, "MP2": 1.675, "CCSD(T)": 1.689}, {"member": "Sr", "r²SCAN": 1.62, "LDA": 1.578, "PBE0": 1.629, "ωB97M-V": 1.655, "Hartree–Fock": 1.755, "MP2": 1.636, "CCSD(T)": 1.663}, {"member": "Y", "r²SCAN": 1.535, "LDA": 1.489, "PBE0": 1.534, "ωB97M-V": 1.55, "Hartree–Fock": 1.67, "MP2": 1.514, "CCSD(T)": 1.553}, {"member": "Zr", "r²SCAN": 1.46, "LDA": 1.416, "PBE0": 1.459, "ωB97M-V": 1.472, "Hartree–Fock": 1.598, "MP2": 1.43, "CCSD(T)": 1.473}, {"member": "Nb", "r²SCAN": 1.416, "LDA": 1.373, "PBE0": 1.416, "ωB97M-V": 1.423, "Hartree–Fock": 1.554, "MP2": 1.375, "CCSD(T)": 1.417}, {"member": "Mo", "r²SCAN": 1.389, "LDA": 1.343, "PBE0": 1.389, "ωB97M-V": 1.394, "Hartree–Fock": 1.56, "MP2": 1.341, "CCSD(T)": 1.389}, {"member": "Tc", "r²SCAN": 1.346, "LDA": 1.31, "PBE0": 1.347, "ωB97M-V": 1.357, "Hartree–Fock": 1.508, "MP2": 1.313, "CCSD(T)": 1.356}, {"member": "Ru", "r²SCAN": 1.338, "LDA": 1.303, "PBE0": 1.341, "ωB97M-V": 1.347, "Hartree–Fock": 1.455, "MP2": 1.31, "CCSD(T)": 1.341}, {"member": "Rh", "r²SCAN": 1.373, "LDA": 1.338, "PBE0": 1.378, "ωB97M-V": 1.386, "Hartree–Fock": 1.477, "MP2": 1.346, "CCSD(T)": 1.381}, {"member": "Pd", "r²SCAN": 1.443, "LDA": 1.414, "PBE0": 1.453, "ωB97M-V": 1.469, "Hartree–Fock": 1.537, "MP2": 1.43, "CCSD(T)": 1.453}, {"member": "Ag", "r²SCAN": 1.568, "LDA": 1.525, "PBE0": 1.575, "ωB97M-V": 1.59, "Hartree–Fock": 1.664, "MP2": 1.563, "CCSD(T)": 1.581}, {"member": "Cd", "r²SCAN": 1.672, "LDA": 1.638, "PBE0": 1.684, "ωB97M-V": 1.701, "Hartree–Fock": 1.762, "MP2": 1.69, "CCSD(T)": 1.702}, {"member": "In", "r²SCAN": 1.681, "LDA": 1.642, "PBE0": 1.69, "ωB97M-V": 1.705, "Hartree–Fock": 1.759, "MP2": 1.701, "CCSD(T)": 1.706}, {"member": "Sn", "r²SCAN": 1.663, "LDA": 1.622, "PBE0": 1.67, "ωB97M-V": 1.682, "Hartree–Fock": 1.766, "MP2": 1.663, "CCSD(T)": 1.678}, {"member": "Sb", "r²SCAN": 1.667, "LDA": 1.627, "PBE0": 1.671, "ωB97M-V": 1.684, "Hartree–Fock": 1.768, "MP2": 1.673, "CCSD(T)": 1.685}, {"member": "Te", "r²SCAN": 1.66, "LDA": 1.624, "PBE0": 1.661, "ωB97M-V": 1.673, "Hartree–Fock": 1.744, "MP2": 1.658, "CCSD(T)": 1.669}, {"member": "I", "r²SCAN": 1.695, "LDA": 1.653, "PBE0": 1.691, "ωB97M-V": 1.699, "Hartree–Fock": 1.771, "MP2": 1.692, "CCSD(T)": 1.7}, {"member": "Xe", "r²SCAN": 1.809, "LDA": 1.76, "PBE0": 1.808, "ωB97M-V": 1.819, "Hartree–Fock": 1.898, "MP2": 1.809, "CCSD(T)": 1.822}, {"member": "Cs", "r²SCAN": 1.766, "LDA": 1.72, "PBE0": 1.768, "ωB97M-V": 1.782, "Hartree–Fock": 1.889, "MP2": 1.778, "CCSD(T)": 1.792}, {"member": "Ba", "r²SCAN": 1.693, "LDA": 1.654, "PBE0": 1.704, "ωB97M-V": 1.728, "Hartree–Fock": 1.839, "MP2": 1.712, "CCSD(T)": 1.739}, {"member": "La", "r²SCAN": 1.601, "LDA": 1.551, "PBE0": 1.603, "ωB97M-V": 1.613, "Hartree–Fock": 1.761, "MP2": 1.595, "CCSD(T)": 1.629}, {"member": "Lu", "r²SCAN": 1.533, "LDA": 1.49, "PBE0": 1.545, "ωB97M-V": 1.56, "Hartree–Fock": 1.674, "MP2": 1.51, "CCSD(T)": 1.56}, {"member": "Hf", "r²SCAN": 1.487, "LDA": 1.447, "PBE0": 1.495, "ωB97M-V": 1.51, "Hartree–Fock": 1.63, "MP2": 1.458, "CCSD(T)": 1.506}, {"member": "Ta", "r²SCAN": 1.452, "LDA": 1.412, "PBE0": 1.457, "ωB97M-V": 1.472, "Hartree–Fock": 1.584, "MP2": 1.415, "CCSD(T)": 1.462}, {"member": "W", "r²SCAN": 1.432, "LDA": 1.385, "PBE0": 1.435, "ωB97M-V": 1.442, "Hartree–Fock": 1.59, "MP2": 1.377, "CCSD(T)": 1.43}, {"member": "Re", "r²SCAN": 1.404, "LDA": 1.367, "PBE0": 1.41, "ωB97M-V": 1.424, "Hartree–Fock": 1.58, "MP2": 1.366, "CCSD(T)": 1.413}, {"member": "Os", "r²SCAN": 1.387, "LDA": 1.353, "PBE0": 1.39, "ωB97M-V": 1.402, "Hartree–Fock": 1.511, "MP2": 1.349, "CCSD(T)": 1.391}, {"member": "Ir", "r²SCAN": 1.409, "LDA": 1.376, "PBE0": 1.414, "ωB97M-V": 1.424, "Hartree–Fock": 1.523, "MP2": 1.375, "CCSD(T)": 1.413}, {"member": "Pt", "r²SCAN": 1.462, "LDA": 1.433, "PBE0": 1.469, "ωB97M-V": 1.481, "Hartree–Fock": 1.557, "MP2": 1.44, "CCSD(T)": 1.469}, {"member": "Au", "r²SCAN": 1.575, "LDA": 1.539, "PBE0": 1.583, "ωB97M-V": 1.6, "Hartree–Fock": 1.671, "MP2": 1.575, "CCSD(T)": 1.597}, {"member": "Hg", "r²SCAN": 1.708, "LDA": 1.673, "PBE0": 1.719, "ωB97M-V": 1.738, "Hartree–Fock": 1.796, "MP2": 1.728, "CCSD(T)": 1.744}, {"member": "Tl", "r²SCAN": 1.728, "LDA": 1.688, "PBE0": 1.736, "ωB97M-V": 1.751, "Hartree–Fock": 1.801, "MP2": 1.746, "CCSD(T)": 1.756}, {"member": "Pb", "r²SCAN": 1.72, "LDA": 1.677, "PBE0": 1.726, "ωB97M-V": 1.739, "Hartree–Fock": 1.819, "MP2": 1.712, "CCSD(T)": 1.732}, {"member": "Bi", "r²SCAN": 1.728, "LDA": 1.688, "PBE0": 1.731, "ωB97M-V": 1.745, "Hartree–Fock": 1.831, "MP2": 1.732, "CCSD(T)": 1.731}], "agreement": {"margin": 0.005, "all methods but Hartree–Fock": {"on_each_member's_sign": {"agree": 70, "disagree": 0}, "on_each_pair's_order": {"agree": 2273, "disagree": 56, "too_close_to_tell": 86}}, "all methods": {"on_each_member's_sign": {"agree": 70, "disagree": 0}, "on_each_pair's_order": {"agree": 2100, "disagree": 211, "too_close_to_tell": 104}}, "LDA against r²SCAN": {"on_each_member's_sign": {"agree": 70, "disagree": 0}, "on_each_pair's_order": {"agree": 2354, "disagree": 1, "too_close_to_tell": 60}, "mean_difference": -0.0385, "mean_absolute_difference_as_percent_of_the_mean_size": 2.7, "mean_absolute_difference_in_changes_between_members_as_percent_of_their_mean_size": 3.3}, "PBE0 against r²SCAN": {"on_each_member's_sign": {"agree": 70, "disagree": 0}, "on_each_pair's_order": {"agree": 2354, "disagree": 4, "too_close_to_tell": 57}, "mean_difference": 0.00406, "mean_absolute_difference_as_percent_of_the_mean_size": 0.4, "mean_absolute_difference_in_changes_between_members_as_percent_of_their_mean_size": 3.0}, "ωB97M-V against r²SCAN": {"on_each_member's_sign": {"agree": 70, "disagree": 0}, "on_each_pair's_order": {"agree": 2340, "disagree": 9, "too_close_to_tell": 66}, "mean_difference": 0.0147, "mean_absolute_difference_as_percent_of_the_mean_size": 1.1, "mean_absolute_difference_in_changes_between_members_as_percent_of_their_mean_size": 5.2}, "MP2 against r²SCAN": {"on_each_member's_sign": {"agree": 70, "disagree": 0}, "on_each_pair's_order": {"agree": 2304, "disagree": 36, "too_close_to_tell": 75}, "mean_difference": -0.00951, "mean_absolute_difference_as_percent_of_the_mean_size": 1.3, "mean_absolute_difference_in_changes_between_members_as_percent_of_their_mean_size": 11.7}, "CCSD(T) against r²SCAN": {"on_each_member's_sign": {"agree": 70, "disagree": 0}, "on_each_pair's_order": {"agree": 2331, "disagree": 20, "too_close_to_tell": 64}, "mean_difference": 0.015, "mean_absolute_difference_as_percent_of_the_mean_size": 1.1, "mean_absolute_difference_in_changes_between_members_as_percent_of_their_mean_size": 5.6}, "Hartree–Fock against r²SCAN": {"on_each_member's_sign": {"agree": 70, "disagree": 0}, "on_each_pair's_order": {"agree": 2166, "disagree": 155, "too_close_to_tell": 94}, "mean_difference": 0.114, "mean_absolute_difference_as_percent_of_the_mean_size": 7.9, "mean_absolute_difference_in_changes_between_members_as_percent_of_their_mean_size": 25.6}}}, {"quantity": "the closest approach at 100 eV, in Å", "methods_and_checks": [{"for": ["H", "He", "Li", "Be", "B", "C", "N", "O", "F", "Ne", "Na", "Mg", "Al", "Si", "P", "S", "Cl", "Ar", "K", "Ca", "Sc", "Ti", "V", "Cr", "Mn", "Fe", "Co", "Ni", "Cu", "Zn", "Ga", "Ge", "As", "Se", "Br", "Kr", "Rb", "Sr", "Y", "Zr", "Nb", "Mo", "Ru", "Rh", "Pd", "Ag", "Cd", "In", "Sn", "Sb", "Te", "I", "Xe", "Cs", "Ba", "La", "Lu", "Hf", "Ta", "W", "Re", "Os", "Ir", "Pt", "Au", "Hg", "Tl", "Pb", "Bi"], "about": "All-electron calculations in PySCF, spin-unrestricted, with scalar relativity (spin-free X2C), Gaussian nuclei, density fitting and no spin–orbit coupling. The basis is Dyall's uncontracted all-electron triple-zeta one, to which we added even-tempered diffuse functions, and d and f functions in its gaps. It has no counterpoise correction. Of the functionals, r²SCAN is the main one, and only ωB97M-V has a term for dispersion. At each distance r²SCAN searched the spins and the numbers of filled σ, π, δ and φ orbitals, in the like double-zeta basis, with real orbitals and the symmetry C2v. It moved one electron at a time, tried the neighbouring distances' configurations and orbitals, and tried opposite spins on the two atoms. The other methods ranked up to twelve of its configurations within 2 eV of its lowest, in that basis. Its own lowest few and each of theirs were then run in the triple-zeta basis, where each method gives its lowest. They all start from r²SCAN's orbitals, so they can miss a state that it puts higher or lacks, as where Hartree–Fock would part the two spins further, or slide into another of the same symmetry. No solution's stability was tested, so one may be a saddle point, and too high. For each free atom, up to eight within 2 eV were run in every method. A d-block atom was also run from every high-spin filling of its s and d orbitals, and of their hybrids. Under about 100 eV, Hartree–Fock then made a like search of its own for the pair, and gives the lower of its two results. MP2 and CCSD(T) weren't run on that search's states. The turning point of a head-on collision with that energy in the centre-of-mass frame, by interpolating each method's energies. MP2 and CCSD(T) freeze the inner shells of heavy pairs. Hartree–Fock has no correlation, so it's also tallied apart. Pairs of noble gases missed our check against 26 curves of 14 pairs, which were fitted to the scattering of fast beams between 1954 and 1974, and mostly come from one review (Leonas, Sov. Phys. Usp. 15, 266 (1973)). At the middles of those curves, from 0.4 to 78 eV, r²SCAN's closest approach is off by a mean 5.4% (the mark was 5%, the signed mean is +3.7% and the worst 13%), CCSD(T)'s by 5.4% and the ZBL formula's by 9.7%. In its changes between pairs, of a mean 0.61 Å, r²SCAN is off by 21% (the mark was a third), with the right sign in 219 of the 222 over 0.1 Å. Other pairs are unchecked."}, {"for": ["Tc"], "about": "All-electron calculations in PySCF, spin-unrestricted, with scalar relativity (spin-free X2C), Gaussian nuclei, density fitting and no spin–orbit coupling. The basis is Dyall's uncontracted all-electron triple-zeta one, to which we added even-tempered diffuse functions, and d and f functions in its gaps. It has no counterpoise correction. Of the functionals, r²SCAN is the main one, and only ωB97M-V has a term for dispersion. At each distance r²SCAN searched the spins and the numbers of filled σ, π, δ and φ orbitals, in the like double-zeta basis, with real orbitals and the symmetry C2v. It moved one electron at a time, tried the neighbouring distances' configurations and orbitals, and tried opposite spins on the two atoms. The other methods ranked up to twelve of its configurations within 2 eV of its lowest, in that basis. Its own lowest few and each of theirs were then run in the triple-zeta basis, where each method gives its lowest. They all start from r²SCAN's orbitals, so they can miss a state that it puts higher or lacks, as where Hartree–Fock would part the two spins further, or slide into another of the same symmetry. No solution's stability was tested, so one may be a saddle point, and too high. For each free atom, up to eight within 2 eV were run in every method. A d-block atom was also run from every high-spin filling of its s and d orbitals, and of their hybrids. Under about 100 eV, Hartree–Fock then made a like search of its own for the pair, and gives the lower of its two results. MP2 and CCSD(T) weren't run on that search's states. Since r²SCAN doesn't keep Tc's d⁵s², every method, with MP2 and CCSD(T), was also run under about 15 eV from the free atoms' Hartree–Fock orbitals, with Tc in that state and any spins opposed, and gives its lowest result. The turning point of a head-on collision with that energy in the centre-of-mass frame, by interpolating each method's energies. MP2 and CCSD(T) freeze the inner shells of heavy pairs. Hartree–Fock has no correlation, so it's also tallied apart. Pairs of noble gases missed our check against 26 curves of 14 pairs, which were fitted to the scattering of fast beams between 1954 and 1974, and mostly come from one review (Leonas, Sov. Phys. Usp. 15, 266 (1973)). At the middles of those curves, from 0.4 to 78 eV, r²SCAN's closest approach is off by a mean 5.4% (the mark was 5%, the signed mean is +3.7% and the worst 13%), CCSD(T)'s by 5.4% and the ZBL formula's by 9.7%. In its changes between pairs, of a mean 0.61 Å, r²SCAN is off by 21% (the mark was a third), with the right sign in 219 of the 222 over 0.1 Å. Other pairs are unchecked."}], "members": [{"member": "H", "r²SCAN": 0.438, "LDA": 0.436, "PBE0": 0.438, "ωB97M-V": 0.438, "Hartree–Fock": 0.441, "MP2": 0.438, "CCSD(T)": 0.438}, {"member": "He", "r²SCAN": 0.548, "LDA": 0.545, "PBE0": 0.547, "ωB97M-V": 0.547, "Hartree–Fock": 0.551, "MP2": 0.547, "CCSD(T)": 0.548}, {"member": "Li", "r²SCAN": 0.629, "LDA": 0.622, "PBE0": 0.628, "ωB97M-V": 0.628, "Hartree–Fock": 0.637, "MP2": 0.629, "CCSD(T)": 0.629}, {"member": "Be", "r²SCAN": 0.678, "LDA": 0.671, "PBE0": 0.677, "ωB97M-V": 0.678, "Hartree–Fock": 0.686, "MP2": 0.678, "CCSD(T)": 0.68}, {"member": "B", "r²SCAN": 0.699, "LDA": 0.693, "PBE0": 0.699, "ωB97M-V": 0.699, "Hartree–Fock": 0.706, "MP2": 0.699, "CCSD(T)": 0.701}, {"member": "C", "r²SCAN": 0.71, "LDA": 0.705, "PBE0": 0.71, "ωB97M-V": 0.711, "Hartree–Fock": 0.717, "MP2": 0.711, "CCSD(T)": 0.712}, {"member": "N", "r²SCAN": 0.722, "LDA": 0.717, "PBE0": 0.722, "ωB97M-V": 0.723, "Hartree–Fock": 0.729, "MP2": 0.722, "CCSD(T)": 0.724}, {"member": "O", "r²SCAN": 0.731, "LDA": 0.726, "PBE0": 0.731, "ωB97M-V": 0.732, "Hartree–Fock": 0.737, "MP2": 0.731, "CCSD(T)": 0.732}, {"member": "F", "r²SCAN": 0.755, "LDA": 0.748, "PBE0": 0.754, "ωB97M-V": 0.756, "Hartree–Fock": 0.761, "MP2": 0.754, "CCSD(T)": 0.756}, {"member": "Ne", "r²SCAN": 0.81, "LDA": 0.803, "PBE0": 0.808, "ωB97M-V": 0.81, "Hartree–Fock": 0.814, "MP2": 0.81, "CCSD(T)": 0.81}, {"member": "Na", "r²SCAN": 0.861, "LDA": 0.852, "PBE0": 0.86, "ωB97M-V": 0.861, "Hartree–Fock": 0.87, "MP2": 0.861, "CCSD(T)": 0.861}, {"member": "Mg", "r²SCAN": 0.904, "LDA": 0.896, "PBE0": 0.904, "ωB97M-V": 0.906, "Hartree–Fock": 0.914, "MP2": 0.906, "CCSD(T)": 0.907}, {"member": "Al", "r²SCAN": 0.92, "LDA": 0.914, "PBE0": 0.919, "ωB97M-V": 0.921, "Hartree–Fock": 0.927, "MP2": 0.921, "CCSD(T)": 0.922}, {"member": "Si", "r²SCAN": 0.925, "LDA": 0.918, "PBE0": 0.925, "ωB97M-V": 0.927, "Hartree–Fock": 0.935, "MP2": 0.926, "CCSD(T)": 0.927}, {"member": "P", "r²SCAN": 0.926, "LDA": 0.919, "PBE0": 0.926, "ωB97M-V": 0.927, "Hartree–Fock": 0.939, "MP2": 0.925, "CCSD(T)": 0.928}, {"member": "S", "r²SCAN": 0.925, "LDA": 0.918, "PBE0": 0.925, "ωB97M-V": 0.927, "Hartree–Fock": 0.937, "MP2": 0.925, "CCSD(T)": 0.928}, {"member": "Cl", "r²SCAN": 0.931, "LDA": 0.924, "PBE0": 0.931, "ωB97M-V": 0.933, "Hartree–Fock": 0.943, "MP2": 0.93, "CCSD(T)": 0.934}, {"member": "Ar", "r²SCAN": 0.95, "LDA": 0.941, "PBE0": 0.95, "ωB97M-V": 0.952, "Hartree–Fock": 0.966, "MP2": 0.948, "CCSD(T)": 0.953}, {"member": "K", "r²SCAN": 0.951, "LDA": 0.941, "PBE0": 0.952, "ωB97M-V": 0.954, "Hartree–Fock": 0.971, "MP2": 0.951, "CCSD(T)": 0.957}, {"member": "Ca", "r²SCAN": 0.942, "LDA": 0.932, "PBE0": 0.943, "ωB97M-V": 0.946, "Hartree–Fock": 0.963, "MP2": 0.943, "CCSD(T)": 0.949}, {"member": "Sc", "r²SCAN": 0.924, "LDA": 0.915, "PBE0": 0.925, "ωB97M-V": 0.927, "Hartree–Fock": 0.944, "MP2": 0.923, "CCSD(T)": 0.93}, {"member": "Ti", "r²SCAN": 0.909, "LDA": 0.9, "PBE0": 0.909, "ωB97M-V": 0.912, "Hartree–Fock": 0.929, "MP2": 0.906, "CCSD(T)": 0.914}, {"member": "V", "r²SCAN": 0.894, "LDA": 0.885, "PBE0": 0.894, "ωB97M-V": 0.895, "Hartree–Fock": 0.913, "MP2": 0.89, "CCSD(T)": 0.897}, {"member": "Cr", "r²SCAN": 0.881, "LDA": 0.873, "PBE0": 0.881, "ωB97M-V": 0.882, "Hartree–Fock": 0.9, "MP2": 0.876, "CCSD(T)": 0.883}, {"member": "Mn", "r²SCAN": 0.875, "LDA": 0.867, "PBE0": 0.875, "ωB97M-V": 0.877, "Hartree–Fock": 0.894, "MP2": 0.87, "CCSD(T)": 0.878}, {"member": "Fe", "r²SCAN": 0.873, "LDA": 0.865, "PBE0": 0.873, "ωB97M-V": 0.875, "Hartree–Fock": 0.889, "MP2": 0.868, "CCSD(T)": 0.875}, {"member": "Co", "r²SCAN": 0.883, "LDA": 0.876, "PBE0": 0.884, "ωB97M-V": 0.886, "Hartree–Fock": 0.899, "MP2": 0.879, "CCSD(T)": 0.886}, {"member": "Ni", "r²SCAN": 0.903, "LDA": 0.897, "PBE0": 0.904, "ωB97M-V": 0.906, "Hartree–Fock": 0.916, "MP2": 0.901, "CCSD(T)": 0.906}, {"member": "Cu", "r²SCAN": 0.931, "LDA": 0.926, "PBE0": 0.932, "ωB97M-V": 0.934, "Hartree–Fock": 0.94, "MP2": 0.932, "CCSD(T)": 0.934}, {"member": "Zn", "r²SCAN": 0.964, "LDA": 0.959, "PBE0": 0.965, "ωB97M-V": 0.967, "Hartree–Fock": 0.974, "MP2": 0.965, "CCSD(T)": 0.968}, {"member": "Ga", "r²SCAN": 0.988, "LDA": 0.982, "PBE0": 0.989, "ωB97M-V": 0.991, "Hartree–Fock": 1.001, "MP2": 0.989, "CCSD(T)": 0.992}, {"member": "Ge", "r²SCAN": 1.003, "LDA": 0.995, "PBE0": 1.004, "ωB97M-V": 1.005, "Hartree–Fock": 1.018, "MP2": 1.004, "CCSD(T)": 1.006}, {"member": "As", "r²SCAN": 1.016, "LDA": 1.009, "PBE0": 1.017, "ωB97M-V": 1.019, "Hartree–Fock": 1.031, "MP2": 1.016, "CCSD(T)": 1.02}, {"member": "Se", "r²SCAN": 1.027, "LDA": 1.019, "PBE0": 1.028, "ωB97M-V": 1.03, "Hartree–Fock": 1.041, "MP2": 1.027, "CCSD(T)": 1.03}, {"member": "Br", "r²SCAN": 1.042, "LDA": 1.035, "PBE0": 1.042, "ωB97M-V": 1.045, "Hartree–Fock": 1.054, "MP2": 1.041, "CCSD(T)": 1.045}, {"member": "Kr", "r²SCAN": 1.065, "LDA": 1.057, "PBE0": 1.065, "ωB97M-V": 1.069, "Hartree–Fock": 1.077, "MP2": 1.064, "CCSD(T)": 1.069}, {"member": "Rb", "r²SCAN": 1.067, "LDA": 1.059, "PBE0": 1.067, "ωB97M-V": 1.07, "Hartree–Fock": 1.083, "MP2": 1.067, "CCSD(T)": 1.071}, {"member": "Sr", "r²SCAN": 1.06, "LDA": 1.053, "PBE0": 1.061, "ωB97M-V": 1.064, "Hartree–Fock": 1.078, "MP2": 1.061, "CCSD(T)": 1.066}, {"member": "Y", "r²SCAN": 1.046, "LDA": 1.038, "PBE0": 1.046, "ωB97M-V": 1.049, "Hartree–Fock": 1.063, "MP2": 1.044, "CCSD(T)": 1.05}, {"member": "Zr", "r²SCAN": 1.031, "LDA": 1.022, "PBE0": 1.03, "ωB97M-V": 1.033, "Hartree–Fock": 1.047, "MP2": 1.027, "CCSD(T)": 1.034}, {"member": "Nb", "r²SCAN": 1.016, "LDA": 1.007, "PBE0": 1.016, "ωB97M-V": 1.017, "Hartree–Fock": 1.033, "MP2": 1.011, "CCSD(T)": 1.017}, {"member": "Mo", "r²SCAN": 1.003, "LDA": 0.994, "PBE0": 1.003, "ωB97M-V": 1.004, "Hartree–Fock": 1.021, "MP2": 0.998, "CCSD(T)": 1.004}, {"member": "Tc", "r²SCAN": 0.995, "LDA": 0.987, "PBE0": 0.994, "ωB97M-V": 0.996, "Hartree–Fock": 1.01, "MP2": 0.992, "CCSD(T)": 0.997}, {"member": "Ru", "r²SCAN": 0.994, "LDA": 0.986, "PBE0": 0.993, "ωB97M-V": 0.994, "Hartree–Fock": 1.006, "MP2": 0.99, "CCSD(T)": 0.995}, {"member": "Rh", "r²SCAN": 1.003, "LDA": 0.996, "PBE0": 1.003, "ωB97M-V": 1.004, "Hartree–Fock": 1.014, "MP2": 1.0, "CCSD(T)": 1.004}, {"member": "Pd", "r²SCAN": 1.022, "LDA": 1.017, "PBE0": 1.023, "ωB97M-V": 1.026, "Hartree–Fock": 1.032, "MP2": 1.021, "CCSD(T)": 1.025}, {"member": "Ag", "r²SCAN": 1.049, "LDA": 1.043, "PBE0": 1.05, "ωB97M-V": 1.052, "Hartree–Fock": 1.06, "MP2": 1.048, "CCSD(T)": 1.052}, {"member": "Cd", "r²SCAN": 1.078, "LDA": 1.071, "PBE0": 1.078, "ωB97M-V": 1.08, "Hartree–Fock": 1.089, "MP2": 1.078, "CCSD(T)": 1.081}, {"member": "In", "r²SCAN": 1.1, "LDA": 1.093, "PBE0": 1.1, "ωB97M-V": 1.103, "Hartree–Fock": 1.112, "MP2": 1.099, "CCSD(T)": 1.103}, {"member": "Sn", "r²SCAN": 1.117, "LDA": 1.108, "PBE0": 1.117, "ωB97M-V": 1.119, "Hartree–Fock": 1.133, "MP2": 1.116, "CCSD(T)": 1.12}, {"member": "Sb", "r²SCAN": 1.129, "LDA": 1.12, "PBE0": 1.129, "ωB97M-V": 1.131, "Hartree–Fock": 1.147, "MP2": 1.129, "CCSD(T)": 1.132}, {"member": "Te", "r²SCAN": 1.137, "LDA": 1.128, "PBE0": 1.137, "ωB97M-V": 1.14, "Hartree–Fock": 1.152, "MP2": 1.137, "CCSD(T)": 1.141}, {"member": "I", "r²SCAN": 1.145, "LDA": 1.137, "PBE0": 1.146, "ωB97M-V": 1.148, "Hartree–Fock": 1.159, "MP2": 1.146, "CCSD(T)": 1.149}, {"member": "Xe", "r²SCAN": 1.159, "LDA": 1.15, "PBE0": 1.159, "ωB97M-V": 1.162, "Hartree–Fock": 1.176, "MP2": 1.16, "CCSD(T)": 1.164}, {"member": "Cs", "r²SCAN": 1.151, "LDA": 1.142, "PBE0": 1.152, "ωB97M-V": 1.155, "Hartree–Fock": 1.172, "MP2": 1.154, "CCSD(T)": 1.158}, {"member": "Ba", "r²SCAN": 1.133, "LDA": 1.124, "PBE0": 1.135, "ωB97M-V": 1.138, "Hartree–Fock": 1.159, "MP2": 1.137, "CCSD(T)": 1.143}, {"member": "La", "r²SCAN": 1.104, "LDA": 1.094, "PBE0": 1.106, "ωB97M-V": 1.108, "Hartree–Fock": 1.134, "MP2": 1.108, "CCSD(T)": 1.114}, {"member": "Lu", "r²SCAN": 1.049, "LDA": 1.043, "PBE0": 1.052, "ωB97M-V": 1.055, "Hartree–Fock": 1.072}, {"member": "Hf", "r²SCAN": 1.05, "LDA": 1.043, "PBE0": 1.053, "ωB97M-V": 1.055, "Hartree–Fock": 1.072}, {"member": "Ta", "r²SCAN": 1.048, "LDA": 1.04, "PBE0": 1.049, "ωB97M-V": 1.051, "Hartree–Fock": 1.067}, {"member": "W", "r²SCAN": 1.043, "LDA": 1.034, "PBE0": 1.043, "ωB97M-V": 1.044, "Hartree–Fock": 1.062, "MP2": 1.034, "CCSD(T)": 1.043}, {"member": "Re", "r²SCAN": 1.042, "LDA": 1.035, "PBE0": 1.043, "ωB97M-V": 1.045, "Hartree–Fock": 1.059, "MP2": 1.036, "CCSD(T)": 1.044}, {"member": "Os", "r²SCAN": 1.043, "LDA": 1.036, "PBE0": 1.043, "ωB97M-V": 1.045, "Hartree–Fock": 1.057, "MP2": 1.037, "CCSD(T)": 1.044}, {"member": "Ir", "r²SCAN": 1.052, "LDA": 1.045, "PBE0": 1.052, "ωB97M-V": 1.054, "Hartree–Fock": 1.065, "MP2": 1.047, "CCSD(T)": 1.053}, {"member": "Pt", "r²SCAN": 1.068, "LDA": 1.062, "PBE0": 1.069, "ωB97M-V": 1.071, "Hartree–Fock": 1.08, "MP2": 1.064, "CCSD(T)": 1.069}, {"member": "Au", "r²SCAN": 1.094, "LDA": 1.088, "PBE0": 1.094, "ωB97M-V": 1.096, "Hartree–Fock": 1.105, "MP2": 1.094, "CCSD(T)": 1.098}, {"member": "Hg", "r²SCAN": 1.124, "LDA": 1.117, "PBE0": 1.123, "ωB97M-V": 1.126, "Hartree–Fock": 1.134, "MP2": 1.125, "CCSD(T)": 1.128}, {"member": "Tl", "r²SCAN": 1.144, "LDA": 1.136, "PBE0": 1.143, "ωB97M-V": 1.146, "Hartree–Fock": 1.155, "MP2": 1.145, "CCSD(T)": 1.148}, {"member": "Pb", "r²SCAN": 1.162, "LDA": 1.152, "PBE0": 1.161, "ωB97M-V": 1.163, "Hartree–Fock": 1.177, "MP2": 1.16, "CCSD(T)": 1.164}, {"member": "Bi", "r²SCAN": 1.177, "LDA": 1.166, "PBE0": 1.176, "ωB97M-V": 1.178, "Hartree–Fock": 1.194, "MP2": 1.176, "CCSD(T)": 1.18}], "agreement": {"margin": 0.005, "all methods but Hartree–Fock": {"on_each_member's_sign": {"agree": 70, "disagree": 0}, "on_each_pair's_order": {"agree": 2335, "disagree": 0, "too_close_to_tell": 80}}, "all methods": {"on_each_member's_sign": {"agree": 70, "disagree": 0}, "on_each_pair's_order": {"agree": 2312, "disagree": 1, "too_close_to_tell": 102}}, "LDA against r²SCAN": {"on_each_member's_sign": {"agree": 70, "disagree": 0}, "on_each_pair's_order": {"agree": 2346, "disagree": 0, "too_close_to_tell": 69}, "mean_difference": -0.00744, "mean_absolute_difference_as_percent_of_the_mean_size": 0.8, "mean_absolute_difference_in_changes_between_members_as_percent_of_their_mean_size": 1.1}, "PBE0 against r²SCAN": {"on_each_member's_sign": {"agree": 70, "disagree": 0}, "on_each_pair's_order": {"agree": 2352, "disagree": 0, "too_close_to_tell": 63}, "mean_difference": 0.0002, "mean_absolute_difference_as_percent_of_the_mean_size": 0.1, "mean_absolute_difference_in_changes_between_members_as_percent_of_their_mean_size": 0.6}, "ωB97M-V against r²SCAN": {"on_each_member's_sign": {"agree": 70, "disagree": 0}, "on_each_pair's_order": {"agree": 2351, "disagree": 0, "too_close_to_tell": 64}, "mean_difference": 0.00214, "mean_absolute_difference_as_percent_of_the_mean_size": 0.2, "mean_absolute_difference_in_changes_between_members_as_percent_of_their_mean_size": 1.0}, "MP2 against r²SCAN": {"on_each_member's_sign": {"agree": 67, "disagree": 0}, "on_each_pair's_order": {"agree": 2154, "disagree": 0, "too_close_to_tell": 57}, "mean_difference": -0.0011, "mean_absolute_difference_as_percent_of_the_mean_size": 0.2, "mean_absolute_difference_in_changes_between_members_as_percent_of_their_mean_size": 1.6}, "CCSD(T) against r²SCAN": {"on_each_member's_sign": {"agree": 67, "disagree": 0}, "on_each_pair's_order": {"agree": 2153, "disagree": 0, "too_close_to_tell": 58}, "mean_difference": 0.00297, "mean_absolute_difference_as_percent_of_the_mean_size": 0.3, "mean_absolute_difference_in_changes_between_members_as_percent_of_their_mean_size": 1.3}, "Hartree–Fock against r²SCAN": {"on_each_member's_sign": {"agree": 70, "disagree": 0}, "on_each_pair's_order": {"agree": 2323, "disagree": 0, "too_close_to_tell": 92}, "mean_difference": 0.0139, "mean_absolute_difference_as_percent_of_the_mean_size": 1.4, "mean_absolute_difference_in_changes_between_members_as_percent_of_their_mean_size": 3.7}}}, {"quantity": "the closest approach at 100 eV less the ZBL formula's, in % of that", "methods_and_checks": [{"for": ["H", "He", "Li", "Be", "B", "C", "N", "O", "F", "Ne", "Na", "Mg", "Al", "Si", "P", "S", "Cl", "Ar", "K", "Ca", "Sc", "Ti", "V", "Cr", "Mn", "Fe", "Co", "Ni", "Cu", "Zn", "Ga", "Ge", "As", "Se", "Br", "Kr", "Rb", "Sr", "Y", "Zr", "Nb", "Mo", "Ru", "Rh", "Pd", "Ag", "Cd", "In", "Sn", "Sb", "Te", "I", "Xe", "Cs", "Ba", "La", "Lu", "Hf", "Ta", "W", "Re", "Os", "Ir", "Pt", "Au", "Hg", "Tl", "Pb", "Bi"], "about": "All-electron calculations in PySCF, spin-unrestricted, with scalar relativity (spin-free X2C), Gaussian nuclei, density fitting and no spin–orbit coupling. The basis is Dyall's uncontracted all-electron triple-zeta one, to which we added even-tempered diffuse functions, and d and f functions in its gaps. It has no counterpoise correction. Of the functionals, r²SCAN is the main one, and only ωB97M-V has a term for dispersion. At each distance r²SCAN searched the spins and the numbers of filled σ, π, δ and φ orbitals, in the like double-zeta basis, with real orbitals and the symmetry C2v. It moved one electron at a time, tried the neighbouring distances' configurations and orbitals, and tried opposite spins on the two atoms. The other methods ranked up to twelve of its configurations within 2 eV of its lowest, in that basis. Its own lowest few and each of theirs were then run in the triple-zeta basis, where each method gives its lowest. They all start from r²SCAN's orbitals, so they can miss a state that it puts higher or lacks, as where Hartree–Fock would part the two spins further, or slide into another of the same symmetry. No solution's stability was tested, so one may be a saddle point, and too high. For each free atom, up to eight within 2 eV were run in every method. A d-block atom was also run from every high-spin filling of its s and d orbitals, and of their hybrids. Under about 100 eV, Hartree–Fock then made a like search of its own for the pair, and gives the lower of its two results. MP2 and CCSD(T) weren't run on that search's states. The turning point of a head-on collision with that energy in the centre-of-mass frame, by interpolating each method's energies. MP2 and CCSD(T) freeze the inner shells of heavy pairs. Hartree–Fock has no correlation, so it's also tallied apart. Pairs of noble gases missed our check against 26 curves of 14 pairs, which were fitted to the scattering of fast beams between 1954 and 1974, and mostly come from one review (Leonas, Sov. Phys. Usp. 15, 266 (1973)). At the middles of those curves, from 0.4 to 78 eV, r²SCAN's closest approach is off by a mean 5.4% (the mark was 5%, the signed mean is +3.7% and the worst 13%), CCSD(T)'s by 5.4% and the ZBL formula's by 9.7%. In its changes between pairs, of a mean 0.61 Å, r²SCAN is off by 21% (the mark was a third), with the right sign in 219 of the 222 over 0.1 Å. Other pairs are unchecked."}, {"for": ["Tc"], "about": "All-electron calculations in PySCF, spin-unrestricted, with scalar relativity (spin-free X2C), Gaussian nuclei, density fitting and no spin–orbit coupling. The basis is Dyall's uncontracted all-electron triple-zeta one, to which we added even-tempered diffuse functions, and d and f functions in its gaps. It has no counterpoise correction. Of the functionals, r²SCAN is the main one, and only ωB97M-V has a term for dispersion. At each distance r²SCAN searched the spins and the numbers of filled σ, π, δ and φ orbitals, in the like double-zeta basis, with real orbitals and the symmetry C2v. It moved one electron at a time, tried the neighbouring distances' configurations and orbitals, and tried opposite spins on the two atoms. The other methods ranked up to twelve of its configurations within 2 eV of its lowest, in that basis. Its own lowest few and each of theirs were then run in the triple-zeta basis, where each method gives its lowest. They all start from r²SCAN's orbitals, so they can miss a state that it puts higher or lacks, as where Hartree–Fock would part the two spins further, or slide into another of the same symmetry. No solution's stability was tested, so one may be a saddle point, and too high. For each free atom, up to eight within 2 eV were run in every method. A d-block atom was also run from every high-spin filling of its s and d orbitals, and of their hybrids. Under about 100 eV, Hartree–Fock then made a like search of its own for the pair, and gives the lower of its two results. MP2 and CCSD(T) weren't run on that search's states. Since r²SCAN doesn't keep Tc's d⁵s², every method, with MP2 and CCSD(T), was also run under about 15 eV from the free atoms' Hartree–Fock orbitals, with Tc in that state and any spins opposed, and gives its lowest result. The turning point of a head-on collision with that energy in the centre-of-mass frame, by interpolating each method's energies. MP2 and CCSD(T) freeze the inner shells of heavy pairs. Hartree–Fock has no correlation, so it's also tallied apart. Pairs of noble gases missed our check against 26 curves of 14 pairs, which were fitted to the scattering of fast beams between 1954 and 1974, and mostly come from one review (Leonas, Sov. Phys. Usp. 15, 266 (1973)). At the middles of those curves, from 0.4 to 78 eV, r²SCAN's closest approach is off by a mean 5.4% (the mark was 5%, the signed mean is +3.7% and the worst 13%), CCSD(T)'s by 5.4% and the ZBL formula's by 9.7%. In its changes between pairs, of a mean 0.61 Å, r²SCAN is off by 21% (the mark was a third), with the right sign in 219 of the 222 over 0.1 Å. Other pairs are unchecked."}], "members": [{"member": "H", "r²SCAN": -0.6, "LDA": -1.0, "PBE0": -0.7, "ωB97M-V": -0.6, "Hartree–Fock": 0.1, "MP2": -0.5, "CCSD(T)": -0.5}, {"member": "He", "r²SCAN": -1.3, "LDA": -2.0, "PBE0": -1.6, "ωB97M-V": -1.5, "Hartree–Fock": -0.9, "MP2": -1.5, "CCSD(T)": -1.4}, {"member": "Li", "r²SCAN": 0.4, "LDA": -0.7, "PBE0": 0.2, "ωB97M-V": 0.2, "Hartree–Fock": 1.6, "MP2": 0.3, "CCSD(T)": 0.4}, {"member": "Be", "r²SCAN": -0.1, "LDA": -1.1, "PBE0": -0.2, "ωB97M-V": -0.1, "Hartree–Fock": 1.1, "MP2": -0.1, "CCSD(T)": 0.2}, {"member": "B", "r²SCAN": -2.8, "LDA": -3.6, "PBE0": -2.8, "ωB97M-V": -2.7, "Hartree–Fock": -1.8, "MP2": -2.7, "CCSD(T)": -2.5}, {"member": "C", "r²SCAN": -5.6, "LDA": -6.3, "PBE0": -5.7, "ωB97M-V": -5.5, "Hartree–Fock": -4.7, "MP2": -5.5, "CCSD(T)": -5.3}, {"member": "N", "r²SCAN": -7.5, "LDA": -8.2, "PBE0": -7.6, "ωB97M-V": -7.4, "Hartree–Fock": -6.7, "MP2": -7.4, "CCSD(T)": -7.3}, {"member": "O", "r²SCAN": -9.2, "LDA": -9.8, "PBE0": -9.2, "ωB97M-V": -9.1, "Hartree–Fock": -8.4, "MP2": -9.2, "CCSD(T)": -9.0}, {"member": "F", "r²SCAN": -8.7, "LDA": -9.4, "PBE0": -8.8, "ωB97M-V": -8.6, "Hartree–Fock": -7.9, "MP2": -8.7, "CCSD(T)": -8.5}, {"member": "Ne", "r²SCAN": -4.2, "LDA": -5.1, "PBE0": -4.4, "ωB97M-V": -4.2, "Hartree–Fock": -3.7, "MP2": -4.2, "CCSD(T)": -4.2}, {"member": "Na", "r²SCAN": -0.2, "LDA": -1.2, "PBE0": -0.4, "ωB97M-V": -0.2, "Hartree–Fock": 0.9, "MP2": -0.2, "CCSD(T)": -0.1}, {"member": "Mg", "r²SCAN": 2.9, "LDA": 2.1, "PBE0": 2.9, "ωB97M-V": 3.2, "Hartree–Fock": 4.0, "MP2": 3.2, "CCSD(T)": 3.3}, {"member": "Al", "r²SCAN": 3.0, "LDA": 2.4, "PBE0": 3.0, "ωB97M-V": 3.2, "Hartree–Fock": 3.9, "MP2": 3.2, "CCSD(T)": 3.3}, {"member": "Si", "r²SCAN": 2.2, "LDA": 1.4, "PBE0": 2.2, "ωB97M-V": 2.3, "Hartree–Fock": 3.2, "MP2": 2.2, "CCSD(T)": 2.4}, {"member": "P", "r²SCAN": 0.9, "LDA": 0.1, "PBE0": 0.9, "ωB97M-V": 1.0, "Hartree–Fock": 2.3, "MP2": 0.8, "CCSD(T)": 1.1}, {"member": "S", "r²SCAN": -0.4, "LDA": -1.2, "PBE0": -0.4, "ωB97M-V": -0.2, "Hartree–Fock": 0.9, "MP2": -0.5, "CCSD(T)": -0.2}, {"member": "Cl", "r²SCAN": -0.9, "LDA": -1.7, "PBE0": -0.9, "ωB97M-V": -0.7, "Hartree–Fock": 0.4, "MP2": -1.1, "CCSD(T)": -0.6}, {"member": "Ar", "r²SCAN": 0.0, "LDA": -1.0, "PBE0": 0.0, "ωB97M-V": 0.3, "Hartree–Fock": 1.7, "MP2": -0.2, "CCSD(T)": 0.3}, {"member": "K", "r²SCAN": -0.8, "LDA": -1.9, "PBE0": -0.8, "ωB97M-V": -0.5, "Hartree–Fock": 1.3, "MP2": -0.8, "CCSD(T)": -0.3}, {"member": "Ca", "r²SCAN": -2.7, "LDA": -3.6, "PBE0": -2.6, "ωB97M-V": -2.3, "Hartree–Fock": -0.5, "MP2": -2.5, "CCSD(T)": -2.0}, {"member": "Sc", "r²SCAN": -5.3, "LDA": -6.3, "PBE0": -5.2, "ωB97M-V": -5.0, "Hartree–Fock": -3.2, "MP2": -5.5, "CCSD(T)": -4.7}, {"member": "Ti", "r²SCAN": -7.6, "LDA": -8.6, "PBE0": -7.6, "ωB97M-V": -7.3, "Hartree–Fock": -5.6, "MP2": -7.9, "CCSD(T)": -7.1}, {"member": "V", "r²SCAN": -9.8, "LDA": -10.7, "PBE0": -9.8, "ωB97M-V": -9.7, "Hartree–Fock": -8.0, "MP2": -10.3, "CCSD(T)": -9.6}, {"member": "Cr", "r²SCAN": -11.7, "LDA": -12.6, "PBE0": -11.7, "ωB97M-V": -11.6, "Hartree–Fock": -9.8, "MP2": -12.3, "CCSD(T)": -11.6}, {"member": "Mn", "r²SCAN": -13.0, "LDA": -13.8, "PBE0": -13.0, "ωB97M-V": -12.7, "Hartree–Fock": -11.1, "MP2": -13.4, "CCSD(T)": -12.7}, {"member": "Fe", "r²SCAN": -13.8, "LDA": -14.5, "PBE0": -13.7, "ωB97M-V": -13.5, "Hartree–Fock": -12.1, "MP2": -14.3, "CCSD(T)": -13.5}, {"member": "Co", "r²SCAN": -13.3, "LDA": -13.9, "PBE0": -13.2, "ωB97M-V": -13.0, "Hartree–Fock": -11.7, "MP2": -13.7, "CCSD(T)": -13.0}, {"member": "Ni", "r²SCAN": -11.8, "LDA": -12.4, "PBE0": -11.8, "ωB97M-V": -11.6, "Hartree–Fock": -10.5, "MP2": -12.0, "CCSD(T)": -11.6}, {"member": "Cu", "r²SCAN": -9.6, "LDA": -10.1, "PBE0": -9.5, "ωB97M-V": -9.3, "Hartree–Fock": -8.8, "MP2": -9.5, "CCSD(T)": -9.3}, {"member": "Zn", "r²SCAN": -6.9, "LDA": -7.4, "PBE0": -6.8, "ωB97M-V": -6.6, "Hartree–Fock": -5.9, "MP2": -6.8, "CCSD(T)": -6.5}, {"member": "Ga", "r²SCAN": -5.1, "LDA": -5.7, "PBE0": -4.9, "ωB97M-V": -4.8, "Hartree–Fock": -3.8, "MP2": -4.9, "CCSD(T)": -4.6}, {"member": "Ge", "r²SCAN": -4.1, "LDA": -4.8, "PBE0": -4.0, "ωB97M-V": -3.9, "Hartree–Fock": -2.6, "MP2": -4.0, "CCSD(T)": -3.8}, {"member": "As", "r²SCAN": -3.3, "LDA": -4.0, "PBE0": -3.2, "ωB97M-V": -3.0, "Hartree–Fock": -1.8, "MP2": -3.3, "CCSD(T)": -3.0}, {"member": "Se", "r²SCAN": -2.7, "LDA": -3.4, "PBE0": -2.6, "ωB97M-V": -2.4, "Hartree–Fock": -1.4, "MP2": -2.7, "CCSD(T)": -2.4}, {"member": "Br", "r²SCAN": -1.7, "LDA": -2.4, "PBE0": -1.7, "ωB97M-V": -1.4, "Hartree–Fock": -0.6, "MP2": -1.8, "CCSD(T)": -1.4}, {"member": "Kr", "r²SCAN": 0.0, "LDA": -0.7, "PBE0": 0.0, "ωB97M-V": 0.4, "Hartree–Fock": 1.2, "MP2": 0.0, "CCSD(T)": 0.4}, {"member": "Rb", "r²SCAN": -0.1, "LDA": -0.9, "PBE0": -0.1, "ωB97M-V": 0.1, "Hartree–Fock": 1.3, "MP2": -0.1, "CCSD(T)": 0.2}, {"member": "Sr", "r²SCAN": -1.2, "LDA": -1.9, "PBE0": -1.1, "ωB97M-V": -0.8, "Hartree–Fock": 0.5, "MP2": -1.1, "CCSD(T)": -0.7}, {"member": "Y", "r²SCAN": -2.9, "LDA": -3.7, "PBE0": -2.9, "ωB97M-V": -2.6, "Hartree–Fock": -1.3, "MP2": -3.1, "CCSD(T)": -2.5}, {"member": "Zr", "r²SCAN": -4.7, "LDA": -5.5, "PBE0": -4.7, "ωB97M-V": -4.5, "Hartree–Fock": -3.1, "MP2": -5.0, "CCSD(T)": -4.4}, {"member": "Nb", "r²SCAN": -6.4, "LDA": -7.1, "PBE0": -6.4, "ωB97M-V": -6.3, "Hartree–Fock": -4.8, "MP2": -6.8, "CCSD(T)": -6.2}, {"member": "Mo", "r²SCAN": -7.9, "LDA": -8.7, "PBE0": -7.9, "ωB97M-V": -7.8, "Hartree–Fock": -6.2, "MP2": -8.4, "CCSD(T)": -7.7}, {"member": "Tc", "r²SCAN": -8.9, "LDA": -9.6, "PBE0": -9.0, "ωB97M-V": -8.8, "Hartree–Fock": -7.5, "MP2": -9.2, "CCSD(T)": -8.7}, {"member": "Ru", "r²SCAN": -9.3, "LDA": -10.0, "PBE0": -9.4, "ωB97M-V": -9.3, "Hartree–Fock": -8.2, "MP2": -9.7, "CCSD(T)": -9.2}, {"member": "Rh", "r²SCAN": -8.8, "LDA": -9.4, "PBE0": -8.8, "ωB97M-V": -8.7, "Hartree–Fock": -7.7, "MP2": -9.1, "CCSD(T)": -8.7}, {"member": "Pd", "r²SCAN": -7.3, "LDA": -7.8, "PBE0": -7.2, "ωB97M-V": -7.0, "Hartree–Fock": -6.4, "MP2": -7.4, "CCSD(T)": -7.1}, {"member": "Ag", "r²SCAN": -5.1, "LDA": -5.7, "PBE0": -5.1, "ωB97M-V": -4.9, "Hartree–Fock": -4.2, "MP2": -5.2, "CCSD(T)": -4.9}, {"member": "Cd", "r²SCAN": -2.8, "LDA": -3.4, "PBE0": -2.8, "ωB97M-V": -2.6, "Hartree–Fock": -1.8, "MP2": -2.8, "CCSD(T)": -2.5}, {"member": "In", "r²SCAN": -1.1, "LDA": -1.8, "PBE0": -1.1, "ωB97M-V": -0.8, "Hartree–Fock": 0.0, "MP2": -1.1, "CCSD(T)": -0.8}, {"member": "Sn", "r²SCAN": 0.2, "LDA": -0.6, "PBE0": 0.1, "ωB97M-V": 0.3, "Hartree–Fock": 1.6, "MP2": 0.1, "CCSD(T)": 0.4}, {"member": "Sb", "r²SCAN": 1.0, "LDA": 0.1, "PBE0": 1.0, "ωB97M-V": 1.2, "Hartree–Fock": 2.5, "MP2": 1.0, "CCSD(T)": 1.3}, {"member": "Te", "r²SCAN": 1.5, "LDA": 0.7, "PBE0": 1.5, "ωB97M-V": 1.7, "Hartree–Fock": 2.8, "MP2": 1.4, "CCSD(T)": 1.8}, {"member": "I", "r²SCAN": 1.9, "LDA": 1.2, "PBE0": 1.9, "ωB97M-V": 2.2, "Hartree–Fock": 3.2, "MP2": 2.0, "CCSD(T)": 2.3}, {"member": "Xe", "r²SCAN": 2.9, "LDA": 2.1, "PBE0": 2.9, "ωB97M-V": 3.1, "Hartree–Fock": 4.4, "MP2": 3.0, "CCSD(T)": 3.3}, {"member": "Cs", "r²SCAN": 2.0, "LDA": 1.1, "PBE0": 2.0, "ωB97M-V": 2.3, "Hartree–Fock": 3.8, "MP2": 2.2, "CCSD(T)": 2.5}, {"member": "Ba", "r²SCAN": 0.1, "LDA": -0.7, "PBE0": 0.3, "ωB97M-V": 0.5, "Hartree–Fock": 2.4, "MP2": 0.5, "CCSD(T)": 0.9}, {"member": "La", "r²SCAN": -2.7, "LDA": -3.6, "PBE0": -2.5, "ωB97M-V": -2.4, "Hartree–Fock": -0.1, "MP2": -2.4, "CCSD(T)": -1.8}, {"member": "Lu", "r²SCAN": -10.0, "LDA": -10.5, "PBE0": -9.7, "ωB97M-V": -9.5, "Hartree–Fock": -8.1}, {"member": "Hf", "r²SCAN": -10.1, "LDA": -10.7, "PBE0": -9.9, "ωB97M-V": -9.7, "Hartree–Fock": -8.2}, {"member": "Ta", "r²SCAN": -10.5, "LDA": -11.1, "PBE0": -10.3, "ωB97M-V": -10.1, "Hartree–Fock": -8.8}, {"member": "W", "r²SCAN": -11.0, "LDA": -11.7, "PBE0": -10.9, "ωB97M-V": -10.9, "Hartree–Fock": -9.3, "MP2": -11.7, "CCSD(T)": -11.0}, {"member": "Re", "r²SCAN": -11.2, "LDA": -11.8, "PBE0": -11.2, "ωB97M-V": -11.0, "Hartree–Fock": -9.8, "MP2": -11.7, "CCSD(T)": -11.1}, {"member": "Os", "r²SCAN": -11.3, "LDA": -11.9, "PBE0": -11.3, "ωB97M-V": -11.1, "Hartree–Fock": -10.0, "MP2": -11.7, "CCSD(T)": -11.2}, {"member": "Ir", "r²SCAN": -10.6, "LDA": -11.2, "PBE0": -10.6, "ωB97M-V": -10.5, "Hartree–Fock": -9.6, "MP2": -11.0, "CCSD(T)": -10.5}, {"member": "Pt", "r²SCAN": -9.4, "LDA": -9.9, "PBE0": -9.3, "ωB97M-V": -9.2, "Hartree–Fock": -8.4, "MP2": -9.7, "CCSD(T)": -9.3}, {"member": "Au", "r²SCAN": -7.4, "LDA": -7.9, "PBE0": -7.3, "ωB97M-V": -7.1, "Hartree–Fock": -6.4, "MP2": -7.3, "CCSD(T)": -7.0}, {"member": "Hg", "r²SCAN": -5.0, "LDA": -5.6, "PBE0": -5.0, "ωB97M-V": -4.8, "Hartree–Fock": -4.1, "MP2": -4.9, "CCSD(T)": -4.6}, {"member": "Tl", "r²SCAN": -3.4, "LDA": -4.1, "PBE0": -3.4, "ωB97M-V": -3.2, "Hartree–Fock": -2.4, "MP2": -3.3, "CCSD(T)": -3.0}, {"member": "Pb", "r²SCAN": -2.0, "LDA": -2.8, "PBE0": -2.1, "ωB97M-V": -1.9, "Hartree–Fock": -0.8, "MP2": -2.2, "CCSD(T)": -1.8}, {"member": "Bi", "r²SCAN": -0.9, "LDA": -1.8, "PBE0": -1.0, "ωB97M-V": -0.8, "Hartree–Fock": 0.5, "MP2": -1.0, "CCSD(T)": -0.7}], "agreement": {"margin": 0.5, "all methods but Hartree–Fock": {"on_each_member's_sign": {"agree": 57, "disagree": 1, "too_close_to_tell": 12}, "on_each_pair's_order": {"agree": 2207, "disagree": 0, "too_close_to_tell": 208}}, "all methods": {"on_each_member's_sign": {"agree": 51, "disagree": 10, "too_close_to_tell": 9}, "on_each_pair's_order": {"agree": 2162, "disagree": 11, "too_close_to_tell": 242}}, "LDA against r²SCAN": {"on_each_member's_sign": {"agree": 59, "disagree": 0, "too_close_to_tell": 11}, "on_each_pair's_order": {"agree": 2237, "disagree": 0, "too_close_to_tell": 178}, "mean_difference": -0.737, "mean_absolute_difference_as_percent_of_the_mean_size": 14.5, "mean_absolute_difference_in_changes_between_members_as_percent_of_their_mean_size": 3.1}, "PBE0 against r²SCAN": {"on_each_member's_sign": {"agree": 61, "disagree": 0, "too_close_to_tell": 9}, "on_each_pair's_order": {"agree": 2240, "disagree": 0, "too_close_to_tell": 175}, "mean_difference": 0.0114, "mean_absolute_difference_as_percent_of_the_mean_size": 1.3, "mean_absolute_difference_in_changes_between_members_as_percent_of_their_mean_size": 1.9}, "ωB97M-V against r²SCAN": {"on_each_member's_sign": {"agree": 60, "disagree": 0, "too_close_to_tell": 10}, "on_each_pair's_order": {"agree": 2235, "disagree": 0, "too_close_to_tell": 180}, "mean_difference": 0.2, "mean_absolute_difference_as_percent_of_the_mean_size": 4.2, "mean_absolute_difference_in_changes_between_members_as_percent_of_their_mean_size": 2.7}, "MP2 against r²SCAN": {"on_each_member's_sign": {"agree": 57, "disagree": 0, "too_close_to_tell": 10}, "on_each_pair's_order": {"agree": 2046, "disagree": 0, "too_close_to_tell": 165}, "mean_difference": -0.0955, "mean_absolute_difference_as_percent_of_the_mean_size": 3.9, "mean_absolute_difference_in_changes_between_members_as_percent_of_their_mean_size": 4.9}, "CCSD(T) against r²SCAN": {"on_each_member's_sign": {"agree": 56, "disagree": 0, "too_close_to_tell": 11}, "on_each_pair's_order": {"agree": 2043, "disagree": 0, "too_close_to_tell": 168}, "mean_difference": 0.285, "mean_absolute_difference_as_percent_of_the_mean_size": 5.9, "mean_absolute_difference_in_changes_between_members_as_percent_of_their_mean_size": 3.5}, "Hartree–Fock against r²SCAN": {"on_each_member's_sign": {"agree": 53, "disagree": 1, "too_close_to_tell": 16}, "on_each_pair's_order": {"agree": 2189, "disagree": 2, "too_close_to_tell": 224}, "mean_difference": 1.35, "mean_absolute_difference_as_percent_of_the_mean_size": 26.6, "mean_absolute_difference_in_changes_between_members_as_percent_of_their_mean_size": 9.0}}}, {"quantity": "the closest approach at 1000 eV, in Å", "methods_and_checks": [{"for": ["H", "He", "Li", "Be", "B", "C", "N", "O", "F", "Ne", "Na", "Mg", "Al", "Si", "P", "S", "Cl", "Ar", "K", "Ca", "Sc", "Ti", "V", "Cr", "Mn", "Fe", "Co", "Ni", "Cu", "Zn", "Ga", "Ge", "As", "Se", "Br", "Kr", "Rb", "Sr", "Y", "Zr", "Nb", "Mo", "Ru", "Rh", "Pd", "Ag", "Cd", "In", "Sn", "Sb", "Te", "I", "Xe", "Cs", "Ba", "La", "Lu", "Hf", "Ta", "W", "Re", "Os", "Ir", "Pt", "Au", "Hg", "Tl", "Pb", "Bi"], "about": "All-electron calculations in PySCF, spin-unrestricted, with scalar relativity (spin-free X2C), Gaussian nuclei, density fitting and no spin–orbit coupling. The basis is Dyall's uncontracted all-electron triple-zeta one, to which we added even-tempered diffuse functions, and d and f functions in its gaps. It has no counterpoise correction. Of the functionals, r²SCAN is the main one, and only ωB97M-V has a term for dispersion. At each distance r²SCAN searched the spins and the numbers of filled σ, π, δ and φ orbitals, in the like double-zeta basis, with real orbitals and the symmetry C2v. It moved one electron at a time, tried the neighbouring distances' configurations and orbitals, and tried opposite spins on the two atoms. The other methods ranked up to twelve of its configurations within 2 eV of its lowest, in that basis. Its own lowest few and each of theirs were then run in the triple-zeta basis, where each method gives its lowest. They all start from r²SCAN's orbitals, so they can miss a state that it puts higher or lacks, as where Hartree–Fock would part the two spins further, or slide into another of the same symmetry. No solution's stability was tested, so one may be a saddle point, and too high. For each free atom, up to eight within 2 eV were run in every method. A d-block atom was also run from every high-spin filling of its s and d orbitals, and of their hybrids. Under about 100 eV, Hartree–Fock then made a like search of its own for the pair, and gives the lower of its two results. MP2 and CCSD(T) weren't run on that search's states. The turning point of a head-on collision with that energy in the centre-of-mass frame, by interpolating each method's energies. MP2 and CCSD(T) freeze the inner shells of heavy pairs. Hartree–Fock has no correlation, so it's also tallied apart. Pairs of noble gases missed our check against 26 curves of 14 pairs, which were fitted to the scattering of fast beams between 1954 and 1974, and mostly come from one review (Leonas, Sov. Phys. Usp. 15, 266 (1973)). At the middles of those curves, from 0.4 to 78 eV, r²SCAN's closest approach is off by a mean 5.4% (the mark was 5%, the signed mean is +3.7% and the worst 13%), CCSD(T)'s by 5.4% and the ZBL formula's by 9.7%. In its changes between pairs, of a mean 0.61 Å, r²SCAN is off by 21% (the mark was a third), with the right sign in 219 of the 222 over 0.1 Å. Other pairs are unchecked."}, {"for": ["Tc"], "about": "All-electron calculations in PySCF, spin-unrestricted, with scalar relativity (spin-free X2C), Gaussian nuclei, density fitting and no spin–orbit coupling. The basis is Dyall's uncontracted all-electron triple-zeta one, to which we added even-tempered diffuse functions, and d and f functions in its gaps. It has no counterpoise correction. Of the functionals, r²SCAN is the main one, and only ωB97M-V has a term for dispersion. At each distance r²SCAN searched the spins and the numbers of filled σ, π, δ and φ orbitals, in the like double-zeta basis, with real orbitals and the symmetry C2v. It moved one electron at a time, tried the neighbouring distances' configurations and orbitals, and tried opposite spins on the two atoms. The other methods ranked up to twelve of its configurations within 2 eV of its lowest, in that basis. Its own lowest few and each of theirs were then run in the triple-zeta basis, where each method gives its lowest. They all start from r²SCAN's orbitals, so they can miss a state that it puts higher or lacks, as where Hartree–Fock would part the two spins further, or slide into another of the same symmetry. No solution's stability was tested, so one may be a saddle point, and too high. For each free atom, up to eight within 2 eV were run in every method. A d-block atom was also run from every high-spin filling of its s and d orbitals, and of their hybrids. Under about 100 eV, Hartree–Fock then made a like search of its own for the pair, and gives the lower of its two results. MP2 and CCSD(T) weren't run on that search's states. Since r²SCAN doesn't keep Tc's d⁵s², every method, with MP2 and CCSD(T), was also run under about 15 eV from the free atoms' Hartree–Fock orbitals, with Tc in that state and any spins opposed, and gives its lowest result. The turning point of a head-on collision with that energy in the centre-of-mass frame, by interpolating each method's energies. MP2 and CCSD(T) freeze the inner shells of heavy pairs. Hartree–Fock has no correlation, so it's also tallied apart. Pairs of noble gases missed our check against 26 curves of 14 pairs, which were fitted to the scattering of fast beams between 1954 and 1974, and mostly come from one review (Leonas, Sov. Phys. Usp. 15, 266 (1973)). At the middles of those curves, from 0.4 to 78 eV, r²SCAN's closest approach is off by a mean 5.4% (the mark was 5%, the signed mean is +3.7% and the worst 13%), CCSD(T)'s by 5.4% and the ZBL formula's by 9.7%. In its changes between pairs, of a mean 0.61 Å, r²SCAN is off by 21% (the mark was a third), with the right sign in 219 of the 222 over 0.1 Å. Other pairs are unchecked."}], "members": [{"member": "H", "r²SCAN": 0.141, "LDA": 0.141, "PBE0": 0.141, "ωB97M-V": 0.141, "Hartree–Fock": 0.141, "MP2": 0.141, "CCSD(T)": 0.141}, {"member": "He", "r²SCAN": 0.21, "LDA": 0.21, "PBE0": 0.21, "ωB97M-V": 0.21, "Hartree–Fock": 0.21, "MP2": 0.21, "CCSD(T)": 0.21}, {"member": "Li", "r²SCAN": 0.254, "LDA": 0.253, "PBE0": 0.253, "ωB97M-V": 0.254, "Hartree–Fock": 0.254, "MP2": 0.254, "CCSD(T)": 0.254}, {"member": "Be", "r²SCAN": 0.283, "LDA": 0.283, "PBE0": 0.283, "ωB97M-V": 0.283, "Hartree–Fock": 0.284, "MP2": 0.283, "CCSD(T)": 0.284}, {"member": "B", "r²SCAN": 0.306, "LDA": 0.306, "PBE0": 0.306, "ωB97M-V": 0.307, "Hartree–Fock": 0.307, "MP2": 0.306, "CCSD(T)": 0.307}, {"member": "C", "r²SCAN": 0.326, "LDA": 0.325, "PBE0": 0.326, "ωB97M-V": 0.326, "Hartree–Fock": 0.327, "MP2": 0.326, "CCSD(T)": 0.326}, {"member": "N", "r²SCAN": 0.344, "LDA": 0.344, "PBE0": 0.344, "ωB97M-V": 0.345, "Hartree–Fock": 0.346, "MP2": 0.344, "CCSD(T)": 0.345}, {"member": "O", "r²SCAN": 0.362, "LDA": 0.361, "PBE0": 0.362, "ωB97M-V": 0.362, "Hartree–Fock": 0.363, "MP2": 0.362, "CCSD(T)": 0.362}, {"member": "F", "r²SCAN": 0.38, "LDA": 0.379, "PBE0": 0.38, "ωB97M-V": 0.38, "Hartree–Fock": 0.381, "MP2": 0.38, "CCSD(T)": 0.38}, {"member": "Ne", "r²SCAN": 0.397, "LDA": 0.396, "PBE0": 0.397, "ωB97M-V": 0.398, "Hartree–Fock": 0.398, "MP2": 0.397, "CCSD(T)": 0.398}, {"member": "Na", "r²SCAN": 0.41, "LDA": 0.409, "PBE0": 0.41, "ωB97M-V": 0.41, "Hartree–Fock": 0.411, "MP2": 0.41, "CCSD(T)": 0.41}, {"member": "Mg", "r²SCAN": 0.419, "LDA": 0.418, "PBE0": 0.419, "ωB97M-V": 0.42, "Hartree–Fock": 0.42, "MP2": 0.419, "CCSD(T)": 0.419}, {"member": "Al", "r²SCAN": 0.428, "LDA": 0.427, "PBE0": 0.428, "ωB97M-V": 0.428, "Hartree–Fock": 0.429, "MP2": 0.428, "CCSD(T)": 0.428}, {"member": "Si", "r²SCAN": 0.437, "LDA": 0.436, "PBE0": 0.437, "ωB97M-V": 0.437, "Hartree–Fock": 0.438, "MP2": 0.437, "CCSD(T)": 0.437}, {"member": "P", "r²SCAN": 0.447, "LDA": 0.446, "PBE0": 0.447, "ωB97M-V": 0.447, "Hartree–Fock": 0.448, "MP2": 0.447, "CCSD(T)": 0.447}, {"member": "S", "r²SCAN": 0.457, "LDA": 0.455, "PBE0": 0.457, "ωB97M-V": 0.457, "Hartree–Fock": 0.458, "MP2": 0.456, "CCSD(T)": 0.457}, {"member": "Cl", "r²SCAN": 0.466, "LDA": 0.464, "PBE0": 0.466, "ωB97M-V": 0.466, "Hartree–Fock": 0.467, "MP2": 0.466, "CCSD(T)": 0.466}, {"member": "Ar", "r²SCAN": 0.474, "LDA": 0.472, "PBE0": 0.474, "ωB97M-V": 0.474, "Hartree–Fock": 0.475, "MP2": 0.474, "CCSD(T)": 0.474}, {"member": "K", "r²SCAN": 0.479, "LDA": 0.477, "PBE0": 0.479, "ωB97M-V": 0.479, "Hartree–Fock": 0.481, "MP2": 0.479, "CCSD(T)": 0.48}, {"member": "Ca", "r²SCAN": 0.482, "LDA": 0.481, "PBE0": 0.482, "ωB97M-V": 0.483, "Hartree–Fock": 0.484, "MP2": 0.483, "CCSD(T)": 0.483}, {"member": "Sc", "r²SCAN": 0.486, "LDA": 0.484, "PBE0": 0.486, "ωB97M-V": 0.486, "Hartree–Fock": 0.487, "MP2": 0.486, "CCSD(T)": 0.486}, {"member": "Ti", "r²SCAN": 0.49, "LDA": 0.488, "PBE0": 0.489, "ωB97M-V": 0.49, "Hartree–Fock": 0.491, "MP2": 0.49, "CCSD(T)": 0.49}, {"member": "V", "r²SCAN": 0.495, "LDA": 0.493, "PBE0": 0.494, "ωB97M-V": 0.495, "Hartree–Fock": 0.496, "MP2": 0.495, "CCSD(T)": 0.495}, {"member": "Cr", "r²SCAN": 0.5, "LDA": 0.499, "PBE0": 0.5, "ωB97M-V": 0.5, "Hartree–Fock": 0.501, "MP2": 0.5, "CCSD(T)": 0.5}, {"member": "Mn", "r²SCAN": 0.504, "LDA": 0.503, "PBE0": 0.504, "ωB97M-V": 0.504, "Hartree–Fock": 0.505, "MP2": 0.504, "CCSD(T)": 0.505}, {"member": "Fe", "r²SCAN": 0.507, "LDA": 0.506, "PBE0": 0.507, "ωB97M-V": 0.507, "Hartree–Fock": 0.508, "MP2": 0.507, "CCSD(T)": 0.507}, {"member": "Co", "r²SCAN": 0.509, "LDA": 0.508, "PBE0": 0.509, "ωB97M-V": 0.509, "Hartree–Fock": 0.51, "MP2": 0.509, "CCSD(T)": 0.509}, {"member": "Ni", "r²SCAN": 0.512, "LDA": 0.511, "PBE0": 0.512, "ωB97M-V": 0.512, "Hartree–Fock": 0.512, "MP2": 0.512, "CCSD(T)": 0.512}, {"member": "Cu", "r²SCAN": 0.516, "LDA": 0.515, "PBE0": 0.516, "ωB97M-V": 0.516, "Hartree–Fock": 0.516, "MP2": 0.516, "CCSD(T)": 0.516}, {"member": "Zn", "r²SCAN": 0.521, "LDA": 0.52, "PBE0": 0.521, "ωB97M-V": 0.521, "Hartree–Fock": 0.521, "MP2": 0.521, "CCSD(T)": 0.521}, {"member": "Ga", "r²SCAN": 0.525, "LDA": 0.524, "PBE0": 0.525, "ωB97M-V": 0.525, "Hartree–Fock": 0.526, "MP2": 0.525, "CCSD(T)": 0.525}, {"member": "Ge", "r²SCAN": 0.53, "LDA": 0.529, "PBE0": 0.53, "ωB97M-V": 0.53, "Hartree–Fock": 0.531, "MP2": 0.53, "CCSD(T)": 0.53}, {"member": "As", "r²SCAN": 0.535, "LDA": 0.534, "PBE0": 0.535, "ωB97M-V": 0.535, "Hartree–Fock": 0.536, "MP2": 0.535, "CCSD(T)": 0.535}, {"member": "Se", "r²SCAN": 0.54, "LDA": 0.539, "PBE0": 0.54, "ωB97M-V": 0.54, "Hartree–Fock": 0.541, "MP2": 0.54, "CCSD(T)": 0.54}, {"member": "Br", "r²SCAN": 0.546, "LDA": 0.545, "PBE0": 0.546, "ωB97M-V": 0.546, "Hartree–Fock": 0.547, "MP2": 0.546, "CCSD(T)": 0.546}, {"member": "Kr", "r²SCAN": 0.553, "LDA": 0.552, "PBE0": 0.553, "ωB97M-V": 0.554, "Hartree–Fock": 0.554, "MP2": 0.553, "CCSD(T)": 0.554}, {"member": "Rb", "r²SCAN": 0.56, "LDA": 0.559, "PBE0": 0.56, "ωB97M-V": 0.56, "Hartree–Fock": 0.561, "MP2": 0.56, "CCSD(T)": 0.56}, {"member": "Sr", "r²SCAN": 0.566, "LDA": 0.564, "PBE0": 0.566, "ωB97M-V": 0.566, "Hartree–Fock": 0.567, "MP2": 0.566, "CCSD(T)": 0.566}, {"member": "Y", "r²SCAN": 0.57, "LDA": 0.568, "PBE0": 0.57, "ωB97M-V": 0.57, "Hartree–Fock": 0.571, "MP2": 0.57, "CCSD(T)": 0.57}, {"member": "Zr", "r²SCAN": 0.573, "LDA": 0.571, "PBE0": 0.573, "ωB97M-V": 0.573, "Hartree–Fock": 0.575, "MP2": 0.573, "CCSD(T)": 0.573}, {"member": "Nb", "r²SCAN": 0.576, "LDA": 0.575, "PBE0": 0.576, "ωB97M-V": 0.576, "Hartree–Fock": 0.578, "MP2": 0.576, "CCSD(T)": 0.577}, {"member": "Mo", "r²SCAN": 0.58, "LDA": 0.578, "PBE0": 0.58, "ωB97M-V": 0.58, "Hartree–Fock": 0.581, "MP2": 0.58, "CCSD(T)": 0.58}, {"member": "Tc", "r²SCAN": 0.583, "LDA": 0.582, "PBE0": 0.583, "ωB97M-V": 0.583, "Hartree–Fock": 0.585, "MP2": 0.584, "CCSD(T)": 0.584}, {"member": "Ru", "r²SCAN": 0.587, "LDA": 0.586, "PBE0": 0.587, "ωB97M-V": 0.587, "Hartree–Fock": 0.588, "MP2": 0.587, "CCSD(T)": 0.588}, {"member": "Rh", "r²SCAN": 0.591, "LDA": 0.59, "PBE0": 0.591, "ωB97M-V": 0.591, "Hartree–Fock": 0.592, "MP2": 0.591, "CCSD(T)": 0.592}, {"member": "Pd", "r²SCAN": 0.595, "LDA": 0.594, "PBE0": 0.595, "ωB97M-V": 0.595, "Hartree–Fock": 0.596, "MP2": 0.595, "CCSD(T)": 0.596}, {"member": "Ag", "r²SCAN": 0.599, "LDA": 0.597, "PBE0": 0.599, "ωB97M-V": 0.599, "Hartree–Fock": 0.6, "MP2": 0.599, "CCSD(T)": 0.599}, {"member": "Cd", "r²SCAN": 0.602, "LDA": 0.601, "PBE0": 0.602, "ωB97M-V": 0.602, "Hartree–Fock": 0.603, "MP2": 0.603, "CCSD(T)": 0.603}, {"member": "In", "r²SCAN": 0.605, "LDA": 0.603, "PBE0": 0.604, "ωB97M-V": 0.605, "Hartree–Fock": 0.606, "MP2": 0.605, "CCSD(T)": 0.605}, {"member": "Sn", "r²SCAN": 0.607, "LDA": 0.605, "PBE0": 0.606, "ωB97M-V": 0.607, "Hartree–Fock": 0.608, "MP2": 0.607, "CCSD(T)": 0.607}, {"member": "Sb", "r²SCAN": 0.609, "LDA": 0.607, "PBE0": 0.608, "ωB97M-V": 0.609, "Hartree–Fock": 0.61, "MP2": 0.609, "CCSD(T)": 0.609}, {"member": "Te", "r²SCAN": 0.611, "LDA": 0.609, "PBE0": 0.61, "ωB97M-V": 0.611, "Hartree–Fock": 0.612, "MP2": 0.611, "CCSD(T)": 0.611}, {"member": "I", "r²SCAN": 0.613, "LDA": 0.611, "PBE0": 0.613, "ωB97M-V": 0.613, "Hartree–Fock": 0.615, "MP2": 0.613, "CCSD(T)": 0.614}, {"member": "Xe", "r²SCAN": 0.615, "LDA": 0.613, "PBE0": 0.615, "ωB97M-V": 0.615, "Hartree–Fock": 0.617, "MP2": 0.616, "CCSD(T)": 0.616}, {"member": "Cs", "r²SCAN": 0.615, "LDA": 0.613, "PBE0": 0.615, "ωB97M-V": 0.615, "Hartree–Fock": 0.617, "MP2": 0.616, "CCSD(T)": 0.616}, {"member": "Ba", "r²SCAN": 0.613, "LDA": 0.612, "PBE0": 0.613, "ωB97M-V": 0.614, "Hartree–Fock": 0.616, "MP2": 0.614, "CCSD(T)": 0.615}, {"member": "La", "r²SCAN": 0.61, "LDA": 0.609, "PBE0": 0.61, "ωB97M-V": 0.611, "Hartree–Fock": 0.613, "MP2": 0.611, "CCSD(T)": 0.612}, {"member": "Lu", "r²SCAN": 0.611, "LDA": 0.61, "PBE0": 0.611, "ωB97M-V": 0.611, "Hartree–Fock": 0.612}, {"member": "Hf", "r²SCAN": 0.614, "LDA": 0.613, "PBE0": 0.614, "ωB97M-V": 0.615, "Hartree–Fock": 0.615}, {"member": "Ta", "r²SCAN": 0.618, "LDA": 0.616, "PBE0": 0.618, "ωB97M-V": 0.618, "Hartree–Fock": 0.619}, {"member": "W", "r²SCAN": 0.621, "LDA": 0.62, "PBE0": 0.621, "ωB97M-V": 0.621, "Hartree–Fock": 0.622, "MP2": 0.62, "CCSD(T)": 0.621}, {"member": "Re", "r²SCAN": 0.625, "LDA": 0.623, "PBE0": 0.625, "ωB97M-V": 0.625, "Hartree–Fock": 0.626, "MP2": 0.624, "CCSD(T)": 0.625}, {"member": "Os", "r²SCAN": 0.628, "LDA": 0.627, "PBE0": 0.628, "ωB97M-V": 0.628, "Hartree–Fock": 0.63, "MP2": 0.628, "CCSD(T)": 0.628}, {"member": "Ir", "r²SCAN": 0.632, "LDA": 0.631, "PBE0": 0.632, "ωB97M-V": 0.632, "Hartree–Fock": 0.633, "MP2": 0.632, "CCSD(T)": 0.632}, {"member": "Pt", "r²SCAN": 0.636, "LDA": 0.635, "PBE0": 0.636, "ωB97M-V": 0.637, "Hartree–Fock": 0.637, "MP2": 0.636, "CCSD(T)": 0.636}, {"member": "Au", "r²SCAN": 0.641, "LDA": 0.64, "PBE0": 0.641, "ωB97M-V": 0.641, "Hartree–Fock": 0.642}, {"member": "Hg", "r²SCAN": 0.646, "LDA": 0.644, "PBE0": 0.645, "ωB97M-V": 0.646, "Hartree–Fock": 0.647}, {"member": "Tl", "r²SCAN": 0.649, "LDA": 0.647, "PBE0": 0.649, "ωB97M-V": 0.649, "Hartree–Fock": 0.65}, {"member": "Pb", "r²SCAN": 0.652, "LDA": 0.65, "PBE0": 0.652, "ωB97M-V": 0.652, "Hartree–Fock": 0.653, "MP2": 0.652, "CCSD(T)": 0.652}, {"member": "Bi", "r²SCAN": 0.655, "LDA": 0.653, "PBE0": 0.654, "ωB97M-V": 0.655, "Hartree–Fock": 0.656, "MP2": 0.655, "CCSD(T)": 0.655}], "agreement": {"margin": 0.005, "all methods but Hartree–Fock": {"on_each_member's_sign": {"agree": 70, "disagree": 0}, "on_each_pair's_order": {"agree": 2324, "disagree": 0, "too_close_to_tell": 91}}, "all methods": {"on_each_member's_sign": {"agree": 70, "disagree": 0}, "on_each_pair's_order": {"agree": 2324, "disagree": 0, "too_close_to_tell": 91}}, "LDA against r²SCAN": {"on_each_member's_sign": {"agree": 70, "disagree": 0}, "on_each_pair's_order": {"agree": 2328, "disagree": 0, "too_close_to_tell": 87}, "mean_difference": -0.00129, "mean_absolute_difference_as_percent_of_the_mean_size": 0.2, "mean_absolute_difference_in_changes_between_members_as_percent_of_their_mean_size": 0.5}, "PBE0 against r²SCAN": {"on_each_member's_sign": {"agree": 70, "disagree": 0}, "on_each_pair's_order": {"agree": 2327, "disagree": 0, "too_close_to_tell": 88}, "mean_difference": -0.000129, "mean_absolute_difference_as_percent_of_the_mean_size": 0.0, "mean_absolute_difference_in_changes_between_members_as_percent_of_their_mean_size": 0.2}, "ωB97M-V against r²SCAN": {"on_each_member's_sign": {"agree": 70, "disagree": 0}, "on_each_pair's_order": {"agree": 2329, "disagree": 0, "too_close_to_tell": 86}, "mean_difference": 0.000143, "mean_absolute_difference_as_percent_of_the_mean_size": 0.0, "mean_absolute_difference_in_changes_between_members_as_percent_of_their_mean_size": 0.2}, "MP2 against r²SCAN": {"on_each_member's_sign": {"agree": 64, "disagree": 0}, "on_each_pair's_order": {"agree": 1954, "disagree": 0, "too_close_to_tell": 62}, "mean_difference": 6.25e-05, "mean_absolute_difference_as_percent_of_the_mean_size": 0.0, "mean_absolute_difference_in_changes_between_members_as_percent_of_their_mean_size": 0.2}, "CCSD(T) against r²SCAN": {"on_each_member's_sign": {"agree": 64, "disagree": 0}, "on_each_pair's_order": {"agree": 1954, "disagree": 0, "too_close_to_tell": 62}, "mean_difference": 0.000328, "mean_absolute_difference_as_percent_of_the_mean_size": 0.1, "mean_absolute_difference_in_changes_between_members_as_percent_of_their_mean_size": 0.4}, "Hartree–Fock against r²SCAN": {"on_each_member's_sign": {"agree": 70, "disagree": 0}, "on_each_pair's_order": {"agree": 2327, "disagree": 0, "too_close_to_tell": 88}, "mean_difference": 0.00111, "mean_absolute_difference_as_percent_of_the_mean_size": 0.2, "mean_absolute_difference_in_changes_between_members_as_percent_of_their_mean_size": 0.4}}}]}